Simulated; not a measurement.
{"formula": "Sr3ZnRu2O9", "space_group": "P-3m1", "property": "orbital make-up of the electronic states", "method": {"name": "r²SCAN, with Löwdin's projections of the states", "program": "our DFT code", "known_error": "In our tests on 61 crystals, our DFT code and VASP agreed within 0.05 eV on a centre and 1 point on a share nine times in ten, but another choice of orbitals often changes a share by 10 to 60% of itself, and typically moves a centre by 0.1 eV, or by 0.3 for an early metal's d and 0.7 for a metal's p."}, "notes": ["Our DFT code projects the states on free atoms' orbitals, made orthogonal by Löwdin's method, and our own script averages over energy, so counts and shares are approximate.", "A shell's centre is the mean energy of the middle 80% of its filled states, over all its element's atoms, and its marks are the means around their 10% and 90% points. Its count includes its share of the bonds, so a formally empty shell has one too.", "What a shell has below the lowest energy that is counted, as in the 2s bands of N, O and F, is left out, so its count can be short.", "In our tests against measurement (in arXiv:1505.05245 and arXiv:2007.11150), r²SCAN put the d states of Zn and Cd 1.6 to 3.2 eV too high.", "Energies are from the valence-band top, and states are counted down to −12 eV, or −17 for Zn 3d. A shell may have gaps between its marks, so its centre is a mean and needn't be a level. Weight in a distant band can pull a mark far out, and the centre too.", "The shares of the highest filled and the lowest empty state are means over any states that are degenerate with them. Those within 0.3 eV can differ, since a flatter band nearby can outweigh that state.", "The rest of the states lies in shells that aren't named, such as most elements' outer s, or in no orbital, as between the atoms. Most metals' empty p shells aren't projected on, so their neighbours' counts and shares take in part of that weight.", "The empty d shell of Sr is projected on for the shares, and not for the counts.", "The d shell of Sr is wide enough to take in part of the neighbours' states, so its weight in the filled states can be too high.", "The remaining notes are on the crystal's structure and ground state.", "r²SCAN can choose the wrong magnetic order, or give one to a crystal that really has none."], "caution": "The crystal's structure or ground state is in some doubt; see the notes after the results.", "structure": {"cell": {"a": 5.571, "c": 6.833}, "sites": [["Sr", "1a", 0, 0, 0], ["Sr", "2d", "1/3", "2/3", 0.3388], ["Zn", "1b", 0, 0, 0.5], ["Ru", "2d", "1/3", "2/3", 0.8302], ["O", "3e", 0.5, 0, 0], ["O", "6i", 0.1714, 0.8286, 0.6737]], "relaxed_in": "r²SCAN", "starting_structure": "a calculated one from the Alexandria database"}, "values": {"filled_shells": {"Zn 3d": {"electrons_per_atom": 9.9, "centre_eV": -4.95, "lower_mark_eV": -6.2, "upper_mark_eV": -2.3}, "Ru 4d": {"electrons_per_atom": 5.6, "centre_eV": -4.38, "lower_mark_eV": -6.7, "upper_mark_eV": -0.3}, "O 2p": {"electrons_per_atom": 5.1, "centre_eV": -2.97, "lower_mark_eV": -6.1, "upper_mark_eV": -0.8}}, "shares_within_0.3_eV_of_the_valence_band_top_percent": {"O 2p": 56, "Ru 4d": 39, "Sr 4d": 3, "the rest": 2}, "shares_within_0.3_eV_of_the_conduction_band_bottom_percent": {"Ru 4d": 61, "O 2p": 32, "Sr 4d": 4, "the rest": 3}, "shares_of_the_highest_filled_state_percent": {"O 2p": 57, "Ru 4d": 39, "Sr 4d": 2, "the rest": 2}, "shares_of_the_lowest_empty_state_percent": {"Ru 4d": 65, "O 2p": 25, "Sr 4d": 6, "the rest": 3}}, "ground_state": {"method": "r²SCAN", "program": "our DFT code", "energy_above_hull_meV_per_atom": 8, "magnetic_order": "antiferromagnetic"}, "notes_on_the_results": {"notes": ["The remaining notes are on the crystal's structure and ground state.", "The crystal lies 8 meV per atom above another structure of this formula, one built by analogy with a form of Sr₃CaRu₂O₉, in space group P2_1/c.", "Without a U, the gap in r²SCAN of a compound with moments on an open d shell can be several times too narrow.", "The ground state leaves out spin–orbit coupling, which is strong on Ru, and can change or remove the moments, and with them the order and any gap."]}, "run_times": {"this_property": ["Our DFT code, r²SCAN single point with density of states, 2 runs (15 atoms, 100 k-points, 1,152-point k-mesh for the density of states, spin-polarised): 48 to 52 s each on 16 vCPUs (AMD EPYC).", "Of these, the runs added for the analysis of the shells (methods run: r²SCAN) used 13 vCPU-minutes.", "Of these, the runs added for the analysis of the band edges (methods run: r²SCAN) used 14 vCPU-minutes.", "A calculation may also rest on runs that weren't added for it."]}}